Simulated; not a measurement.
{"formula": "Mo2Fe3B2", "space_group": "Cmmm", "property": "electric field gradients and quadrupole couplings", "method": {"name": "r²SCAN", "program": "dft", "known_error": "In our tests on 74 crystals, none a known magnet or with a U, 83 quadrupole couplings lay typically 10% from the measured ones, but small ones can be far off, and in four salts with nearly degenerate d orbitals Fe's Mössbauer splittings were mostly 1.6 to 3 times too large."}, "notes": ["The gradients are for atoms at rest. Vzz is the tensor's principal value of largest size. A coupling is the size of eQVzz/h, for the isotope's tabulated quadrupole moment Q (Stone, IAEA, INDC(NDS)-0833, 2021). A site's number counts its element's sites in the structure's order.", "The gradients are those of the magnetic state, whose order, uneven filling of the orbitals or slight distortion can give a site a gradient or an asymmetry that the structure's symmetry forbids. Where it makes a site's atoms differ, the largest is given. An NQR line leaves out the hyperfine field of that order, which would split it.", "The remaining notes are on the crystal's structure and ground state.", "r²SCAN puts the magnetic metals Cr, Fe and Co too low in energy beside many of their compounds, so one that has been made can seem unstable, most of all where that element is among its competing phases.", "r²SCAN can give a metal moments that are too large, or that the real one lacks, and can choose the wrong order."], "caution": "Some of these results are doubtful; see the notes after them.", "values": {"sites": {"Mo": {"Vzz_1e21_V_per_m2": -2.82, "asymmetry": 0.15, "isotope": "95Mo", "quadrupole_coupling_size_MHz": 1.5, "highest_NQR_line_MHz": 0.449}, "Fe1": {"Vzz_1e21_V_per_m2": -0.1, "asymmetry": 0.84}, "Fe2": {"Vzz_1e21_V_per_m2": -0.81, "asymmetry": 0.24}, "B": {"Vzz_1e21_V_per_m2": -0.25, "asymmetry": 0.44, "Vzz_axis": "along c", "isotope": "11B", "quadrupole_coupling_size_MHz": 0.245, "highest_NQR_line_MHz": 0.126}}}, "structure": {"cell": {"a": 3.018, "b": 16.695, "c": 3.08}, "sites": [["Mo", "4i", 0, 0.1755, 0], ["Fe", "2a", 0, 0, 0], ["Fe", "4j", 0, 0.4204, 0.5], ["B", "4j", 0, 0.2801, 0.5]], "relaxed_in": "r²SCAN", "starting_structure": "a calculated one from the Alexandria database"}, "ground_state": {"method": "r²SCAN", "program": "dft", "energy_above_hull_meV_per_atom": 58, "magnetic_order": "ferromagnetic", "kind_of_order_is_decided_in_this_method": false}, "notes_on_the_results": {"notes": ["By Löwdin's projections, B's p orbital along the axis of Vzz holds 0.92 electrons, and the two across it 0.87 each on average. These counts move charge from anions to cations, so they compare only between sites with like neighbours, and to about 0.03 electron. In our tests an imbalance of under 0.2 electron followed the gradient poorly.", "At Mo, Fe1 and Fe2, a coarser mesh of k-points may change the gradient by up to a quarter, or by 0.04 × 10²¹ V/m² where it is small.", "Where the asymmetry is near 1, Vzz's sign and axis say little.", "The remaining notes are on the crystal's structure and ground state.", "The magnetic order is undecided, since the lowest states are too close to rank with confidence."]}, "run_times": {"this_property": ["r²SCAN single point with electric field gradients, 2 runs (7 atoms, spin-polarised): 41 s (2,520 k-points) and 94 s (5,040 k-points) on 16 vCPUs (AMD EPYC).", "r²SCAN single point (7 atoms, 1,404 k-points, spin-polarised): 24 s on 16 vCPUs (AMD EPYC).", "Together these used 42 vCPU-minutes."]}}